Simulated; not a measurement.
{"fragment": "cyclo[CH2CH2CH2CH2CH2]", "formula": "C5H10", "face": "HfN(100)", "about": "Part of a network of reactions for the thermal atomic layer deposition of HfN on itself. The slab was cut from the crystal at rev-vdW-DF2's lattice (a = 4.529 Å), and is 6.9 Å thick, with its lowest 50% of atoms held and Hf and N outermost. In rev-vdW-DF2 it had the lowest surface energy of 6 endings with the film's own formula, of 6 low-index faces that aren't polar, each in its smallest cell. In rev-vdW-DF2's tests of this slab with Cl, CO and an adatom, a finer k-mesh than the energies' moved an energy of adsorption by up to 0.02 eV (1.1%), a wider cell (where the site was the same) by 0.01 eV (0.6%), and more held layers by 0.07 eV (3.0%), where the percentages are of those energies' mean size. Its low work function can bring the program's warning of density in the vacuum, but 7.5 Å more vacuum moved the energies of NH₃, NH₂ and Br by at most 0.001 eV (0.1% of their binding). Vibrations are taken on a rigid slab, so by the reduced mass the stretch of a bond to one of its N, other than H's, can be a quarter or more too low.", "method": "Plane-wave PAW DFT. rev-vdW-DF2 made the structures and vibrations, from starts that learned potentials proposed, and r²SCAN+rVV10, optB88-vdW and RPBE are single points on those structures. optB88-vdW is close kin to rev-vdW-DF2, so their agreement shows little, and RPBE has no dispersion, so it binds large fragments too weakly. A star marks what is adsorbed. Each fragment is alone in its cell on a clean face, where a film that grows is crowded and rough. Energies are electronic, with no zero-point energy unless they say so. The slab is Hf40N40, with its lowest 40 atoms held, in a cell of 1.03 nm² by 25 Å, with a dipole correction. Its k-mesh is 2×2 shifted for structures and 3×3 for energies, which are extrapolated from a Gaussian smearing of 0.2 eV. Each energy had a search for lower electronic states. rev-vdW-DF2's also tested for a magnet, and the other methods have spin only where it found one. Free molecules and solids were relaxed in rev-vdW-DF2 too, in cells and meshes of their own, and each method has one cutoff for them and the slab. Atoms count as bonded within 1.22 times the sum of their covalent radii plus 0.1 Å, and hollows of different stacking aren't told apart. Wavenumbers are with the slab held still, so by the reduced mass the stretch of a bond to one of its atoms is too low, by up to about half where that atom is much the lighter.", "search": "The learned potential PET-MAD relaxed 112 starts, which were made by docking it at random sites. It then tried 96 changes to the lowest. Another learned potential relaxed 144 more starts. DFT relaxed 5 of the proposed structures.", "known_errors": ["Against 9 binding energies of H, O and small molecules on Ru, Rh and Ir, derived from measurements, the mean absolute error was 0.33 eV (29% of the mean size) in rev-vdW-DF2, 0.49 (43%) in r²SCAN+rVV10, 0.33 (29%) in optB88-vdW and 0.29 (25%) in RPBE. In rev-vdW-DF2, all of them were too strong. RPBE's error is mostly that of NH₃ and two alkanes, which it binds too weakly or not at all. In rev-vdW-DF2, 7 differences between them of over 0.2 eV (0.61 on average) were 25% off, and 100% had the right sign. So rev-vdW-DF2 missed our pass mark (0.2 eV and 25%, with differences under 50% off and 85% right in sign). Trends between faces are barely tested. No measured case had a halogen, a precursor or a large ligand, or was on Mo or a compound.", "A random 75 early fragments were searched again, about three times as hard and from another seed. In rev-vdW-DF2 that found a state over 0.1 eV lower (3% of a mean formation energy) in 6 of them, by at most 0.8 eV. The larger ones among them had had about 50 to 65 starts on PET-MAD, where later ones have 112."], "adsorption_energy_eV": {"reaction": "cyclo[CH2CH2CH2CH2CH2](g) → cyclo[CH2CH2CH2CH2CH2]*", "rev-vdW-DF2": -0.47, "r²SCAN+rVV10": -0.59, "optB88-vdW": -0.6, "RPBE": 0.28, "range": "0.88 eV, 181% of their mean size (0.13 eV without RPBE)", "signs": "differ, but only by RPBE's"}, "formation_energy_eV": {"reaction": "5 CH4(g) → cyclo[CH2CH2CH2CH2CH2]* + 5 H2(g)", "rev-vdW-DF2": 2.98, "r²SCAN+rVV10": 3.33, "optB88-vdW": 2.88, "RPBE": 4.38, "range": "1.50 eV, 44% of their mean size (0.45 eV without RPBE)", "signs": "agree"}, "desorption": {"about": "Whole, by detailed balance with an ideal gas, assuming that every collision sticks with no barrier, on 15 sites a nm². It may react sooner. The adsorbate's atoms vibrate harmonically on a rigid slab, with imaginary modes and those under 50 cm⁻¹ raised to that, which understates the entropy of what is loosely bound.", "°C": [200, 300, 400], "rev-vdW-DF2_zero_point_change_on_adsorbing_eV": -0.03, "free_energy_of_adsorption_at_10_Pa_eV": {"rev-vdW-DF2": [0.67, 0.9, 1.13], "r²SCAN+rVV10": [0.55, 0.78, 1.01], "optB88-vdW": [0.54, 0.78, 1.01]}, "log10_rate_constant_per_s": {"rev-vdW-DF2": [11.1, 11.8, 12.4], "r²SCAN+rVV10": [9.8, 10.8, 11.5], "optB88-vdW": [9.8, 10.8, 11.4], "range": [1.3, 1.0, 1.0]}, "unbound_at_this_structure_or_too_weakly_bound_for_a_rate_in": ["RPBE"]}, "in_rev-vdW-DF2": {"bonded": "no bond to the slab", "bonds_to_the_slab_Å": "none, and the nearest contact is 2.47 Å", "own_bonds_Å": {"C1–C4": 1.54, "C4–C7": 1.53, "C7–C10": 1.53, "C1–C13": 1.55, "C10–C13": 1.54}, "bader_charge_e": -0.1, "bader_charges_e": {"C1": 0.04, "C4": 0.05, "C7": 0.04, "C10": 0.05, "C13": 0.04}, "work_function_eV": {"clean": 2.87, "with_it": 2.46}, "largest_move_of_a_slab_atom_Å": 0.01, "wavenumbers_cm-1": "29 33 52 80 85 87 106 242 523 594 721 775 832 872 887 895 914 944 1015 1031 1132 1143 1162 1179 1219 1232 1246 1270 1292 1300 1385 1392 1414 1424 1440 2817 2824 2885 2889 2934 2966 2979 2983 2995 3000", "poses_and_their_eV_above_it_on_the_structures_mesh": [["no bond to the slab", 0.0], ["no bond to the slab", 0.05]], "structure_Å": "C1 0.00 0.00 3.51; H2 -0.45 -0.58 2.68; H3 -0.29 -0.51 4.44; C4 1.53 0.05 3.38; H5 1.83 -0.02 2.31; H6 2.05 -0.77 3.89; C7 1.92 1.44 3.90; H8 2.92 1.77 3.55; H9 1.93 1.45 5.00; C10 0.79 2.33 3.38; H11 0.72 3.31 3.88; H12 0.99 2.55 2.31; C13 -0.48 1.48 3.51; H14 -1.20 1.68 2.69; H15 -1.01 1.71 4.45"}, "run_times": ["a search for a fragment's poses with the learned potential PET-MAD (95 atoms): 697 s on 16 vCPUs (Intel Xeon).", "relaxations with a learned potential, and not DFT (95 atoms): 15 s on one shared H100.", "rev-vdW-DF2 relaxation of a slab, 6 runs (80 to 95 atoms): 41 to 1,090 s each on 16 vCPUs (AMD EPYC, Intel Xeon).", "rev-vdW-DF2 single point on a slab, with a search for lower electronic states, 3 runs (80 to 95 atoms): 50 to 898 s each on 16 vCPUs (AMD EPYC, Intel Xeon).", "r²SCAN+rVV10 single point on a slab, with a search for lower electronic states, 2 runs (80 to 95 atoms): 185 to 421 s each on 16 vCPUs (AMD EPYC, Intel Xeon).", "optB88-vdW single point on a slab, with a search for lower electronic states, 2 runs (80 to 95 atoms): 68 to 72 s each on 16 vCPUs (AMD EPYC).", "RPBE single point on a slab, with a search for lower electronic states, 2 runs (80 to 95 atoms): 60 to 139 s each on 16 vCPUs (AMD EPYC).", "rev-vdW-DF2 force constants of an adsorbate by finite differences in the DFT code, 3 runs (95 atoms): 761 to 3,825 s each on 16 vCPUs (Intel Xeon)."]}